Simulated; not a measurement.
{"formula": "K2ZnSiSe4", "space_group": "Fddd", "property": "lattice thermal conductivity", "of": {"temperature_K": 300}, "method": {"name": "the phonons' Boltzmann equation with three-phonon, four-phonon and isotope scattering, and wave-like tunnelling between branches, on forces from r²SCAN+rVV10", "program": "The DFT code, phono3py 4.13 and FourPhonon 1.3, with our own scripts for the force constants", "known_error": "In our test of r²SCAN near 300 K on 7 crystals with such strongly damped phonons, it was typically a factor of 1.4 from the measured value, and mostly too low."}, "notes": ["The crystal is taken as perfectly ordered, and any mixing of its elements on one kind of site, as in a solid solution, would usually lower the conductivity, and greatly if their masses differ widely.", "The conductivity is a mean over directions, for the perfect lattice as it is at 0 K, whether or not that survives to this temperature.", "The force constants were fitted to the forces in 86 randomly displaced supercells, with Born charges found by perturbation theory with r²SCAN.", "The strongest bonds set the cubic forces' share, which says little of a loosely held atom.", "The carriers' medians are weighted by the heat that each mode carries, and that of the free path needn't be the product of the other two. These medians follow whichever modes still carry the heat, so more scattering can raise them.", "The carriers' speed along a direction is only its part that way, and the figures that name no direction are of the mean.", "Branches are counted from the lowest at each wavevector.", "The phonons' mesh has 540 wavevectors, and a listed mode's share of the heat is that of all its equivalent wavevectors together. The modes nearest Γ also stand for the longer waves that the mesh misses, so their shares, and those of the lowest frequencies, depend on the mesh. The four-phonon rates are sampled at random, so the lifetime and share of a mode that is scattered mostly that way can be far off.", "Tunnelling between branches is in the conductivity, and is left out of the shares of the heat and of the medians.", "Wavevectors q are in the reciprocal axes of the conventional cell.", "The remaining notes are on the crystal's structure and ground state.", "The gap in r²SCAN+rVV10 is typically 20 to 30% too narrow, by our tests."], "caution": "Some of these results are doubtful; see the notes after them.", "values": {"conductivity_W_per_m_K": 0.62, "conductivity_by_axis_W_per_m_K": {"a": 1.0, "b": 0.37, "c": 0.45}, "isotopically_pure_conductivity_W_per_m_K": 0.64, "conductivity_in_100_nm_grains_W_per_m_K": 0.55, "conductivity_by_axis_within_one_100_nm_grain_W_per_m_K": {"a": 0.97, "b": 0.32, "c": 0.36}, "frequency_below_which_heat_is_carried_in_100_nm_grains_cm-1": {"50%": 45, "90%": 153}, "percent_of_heat_by_the_lowest_three_branches_in_100_nm_grains": 37, "lattice_thermal_diffusivity_mm2_per_s": 0.45, "isochoric_heat_capacity_MJ_per_m3_K": 1.38, "heat_carriers": {"median_free_path_nm": 4.1, "median_speed_km_per_s": 1.5, "median_lifetime_ps": 2.5, "percent_of_heat_capacity_that_carries_half_the_heat": 2.1}, "heat_carriers_along_the_best_direction": {"median_speed_km_per_s": 1.5, "median_lifetime_ps": 1.9, "percent_of_heat_capacity_that_carries_half_the_heat": 2.4}, "heat_carriers_along_the_worst_direction": {"median_speed_km_per_s": 0.97, "median_lifetime_ps": 5.0, "percent_of_heat_capacity_that_carries_half_the_heat": 0.44}, "frequency_below_which_heat_is_carried_cm-1": {"50%": 37, "90%": 144}, "percent_of_heat_by_frequency_cm-1": {"0 to 20": 26, "20 to 40": 27, "40 to 60": 16, "60 to 80": 8, "80 to 100": 4, "100 to 120": 4, "120 to 140": 3, "140 to 160": 6, "160 to 180": 1, "180 to 200": 1, "over 200": 5}, "percent_of_heat_by_branch": {"1": 12, "2": 27, "3": 4, "4": 9, "5": 3, "6": 4, "7 to 48": 41}, "modes_that_carry_the_most_heat": [{"branch": 2, "at": "q = (0, 0, 1/3)", "equivalent_wavevectors": 2, "frequency_cm-1": 9, "speed_km_per_s": 1.7, "lifetime_ps": 110, "percent_of_heat": 3.6}, {"branch": 2, "at": "q = (1/9, 0, 0)", "equivalent_wavevectors": 2, "frequency_cm-1": 11, "speed_km_per_s": 1.8, "lifetime_ps": 45, "percent_of_heat": 2.1}, {"branch": 2, "at": "q = (0, 1/5, 0)", "equivalent_wavevectors": 2, "frequency_cm-1": 8, "speed_km_per_s": 1.5, "lifetime_ps": 82, "percent_of_heat": 2.1}, {"branch": 1, "at": "q = (0, 0, 1/3)", "equivalent_wavevectors": 2, "frequency_cm-1": 7, "speed_km_per_s": 1.4, "lifetime_ps": 86, "percent_of_heat": 2.0}, {"branch": 2, "at": "q = (0, 1/5, 1/3)", "equivalent_wavevectors": 4, "frequency_cm-1": 11, "speed_km_per_s": 1.5, "lifetime_ps": 40, "percent_of_heat": 2.0}, {"branch": 2, "at": "q = (1/9, 1/5, 1/3)", "equivalent_wavevectors": 8, "frequency_cm-1": 18, "speed_km_per_s": 1.8, "lifetime_ps": 14, "percent_of_heat": 1.9}, {"branch": 1, "at": "q = (1/9, 1/5, 0)", "equivalent_wavevectors": 4, "frequency_cm-1": 14, "speed_km_per_s": 1.7, "lifetime_ps": 22, "percent_of_heat": 1.6}, {"branch": 2, "at": "q = (1/9, 2/5, 1/3)", "equivalent_wavevectors": 8, "frequency_cm-1": 23, "speed_km_per_s": 1.8, "lifetime_ps": 13, "percent_of_heat": 1.4}], "heat_capacity_weighted_anharmonic_linewidth_percent_of_frequency": 5.8, "cubic_forces_at_classical_thermal_displacements_percent_of_harmonic": 21, "four_phonon_percent_of_heat_carrying_phonons_scattering": 22, "tunnelling_percent_of_conductivity": 23}, "structure": {"origin_choice": 2, "cell": {"a": 6.023, "b": 13.305, "c": 22.463}, "sites": [["K", "16g", 0.125, 0.125, 0.4412], ["Zn", "8a", 0.125, 0.125, 0.125], ["Si", "8b", 0.125, 0.125, 0.625], ["Se", "32h", 0.1002, 0.278, 0.933]], "relaxed_in": "r²SCAN+rVV10", "starting_structure": "a calculated one from the Alexandria database"}, "ground_state": {"method": "r²SCAN+rVV10", "program": "dft", "energy_above_hull_meV_per_atom": 6, "magnetic_order": "none"}, "notes_on_the_results": {"notes": ["The conductivity would be 29% higher without four-phonon scattering, and 1% higher in the relaxation-time approximation.", "Our own correction for the longest sound waves, which phono3py's mesh samples poorly, gives 8% of the conductivity.", "The grains' walls are taken to scatter every phonon. The conductivity in grains includes 0.15 W/(m K) of tunnelling, which was calculated again with the walls' scattering added to the modes' widths. The values by axis within one grain include tunnelling.", "Tunnelling isn't calculated again for the mean values without four-phonon scattering and with one isotope of each element, but is held at 0.14 W/(m K).", "By the fitted force constants, the lowest optical mode at Γ is 14 cm⁻¹, with 60% of its kinetic energy on Se and 38% on K; and the lowest mode of the waves that double the cell, at the zone-boundary point q = (0, 0, 1), is 18 cm⁻¹, with 66% of its kinetic energy on Se, 15% on Zn and 14% on K. Under 40 cm⁻¹ the fit can be off by tens of cm⁻¹, and can hide a weak instability. A mode can be low because its atoms are heavy, so these shares needn't show which atom is held most loosely.", "At 300 K its phonons are strongly damped. Heat then also shifts their frequencies, which is left out, and can change the value by a third or more.", "In its harmonic spectrum, by frozen waves, a mode at Γ or on the zone's boundary is too soft, beside the calculation's noise, to be sure of its frequency or that it's real."]}, "run_times": {"this_property": ["Drawing of randomly displaced supercells: 1 s on 4 vCPUs (AMD EPYC).", "r²SCAN+rVV10 single point, 90 runs: from 7 s (48 atoms, 6 k-points) to 65 s (80 atoms, 6 k-points) on 16 vCPUs, summing to 42 min.", "r²SCAN DFPT permittivity and Born charges with their ground state (16 atoms, 20 k-points, further k-points of its own for the field's response): 35 s on 16 vCPUs (Intel Xeon).", "phono3py and FourPhonon, phonon Boltzmann transport with three-phonon scattering and randomly sampled four-phonon processes, after a fit of force constants to given forces (16 atoms, 540 three-phonon q-points): 5.3 min on 16 vCPUs (AMD EPYC).", "Together these used 13 vCPU-hours."]}}